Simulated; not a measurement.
{"property": "XPS core-level shifts at a defect", "host": "crystalline InGaZnO₄, with Ga and Zn ordered in rows", "formula": "InGaZnO4", "space_group": "P2/m", "defect": "Mg on a site of Zn next to an interstitial O", "symbol": "Mg_Zn–O_i(+2)", "charge": 2, "series": ["Core-level shifts of Mg in crystalline InGaZnO₄, with Ga and Zn ordered in rows", "Core-level shifts of the host's atoms around a guest on a site of Zn next to an interstitial O in crystalline InGaZnO₄, with Ga and Zn ordered in rows"], "method": "Every value is calculated by DFT, and not measured, in the plane-wave PAW program VASP 6.6.1. The cell has 168 sites, on a lattice from r²SCAN in our DFT code, with one mean-value k-point, a cutoff of 410 eV, a finer grid for the density than usual and the PAW files Ga_d_GW, In_d, Mg_GW, O and Zn. The start is the lowest state of this charge in an earlier search of many sites, shapes and spins, in r²SCAN and HSE06. Its relaxation is in the meta-GGA r²SCAN, as a closed shell. That state's bonds, charges and core levels are used to choose at most three atoms, within 5.5 Å of the defect. On that structure, r²SCAN, the screened hybrid HSE06 and the GGA PBEsol give each one's binding energy as the difference of two total energies (ΔSCF), without and with a whole core hole. Its electron leaves the cell, the valence electrons relax, and the atoms and the other core electrons are held. The hole has no spin, and there is no spin–orbit coupling. Such an energy holds a constant of the PAW file, so only its shift is given, from a reference in the same supercell. Our own code aligns each cell with the perfect one by its far atoms' core levels, and takes out the potential of a charged defect's images, as Kumagai and Oba's point charges (Phys. Rev. B 89, 195205) in the crystal's calculated static permittivity. Bader charges are from critic2, with the smooth valence density summed in the whole density's basins, so they can differ from all-electron ones. The warm-ups start from neutral atoms' density, which in a charged cell draws a harmless warning from VASP's mixer (BRMIX).", "definitions": "A positive shift is to a higher binding energy. It's that between two peaks of one sample, with one Fermi level, in the limit of few defects. A defect that moves the Fermi level also moves all the peaks together, which isn't counted. A charged defect's own potential is counted, with no screening by free carriers or by a nearby defect of the other sign. The initial-state part is from the Kohn–Sham core level in the ground state, and the screening part is the rest, which is negative where the electrons screen the hole better than at the reference. The final state is the one that an SCF with a closed shell reached, and there are no satellites, widths or intensities. Few atoms lie beside a dilute defect, so a shift doesn't show that its peak could be seen. A small v is a vacancy.", "lab_check": "This method missed its lab check, whose mark was a mean miss of 25%. On 36 shifts of a host's atom with one or two known bonds changed, r²SCAN's mean miss was 0.63 eV, or 56% of the measured shifts' mean size (59% in HSE06 and 52% in PBEsol). Of the 34 that were measured at 0.3 eV or more, it gave 33 the right sign and 1 almost no shift, but it gave the smaller shift of Si–H in silicon the wrong sign. All are lines of O, C, Si, Ge or As, so no metal's line was checked, and none was measured at a lone defect in a bulk crystal. They are of the same bond at a surface, at an interface or in a film, where its strain, screening and charge differ. Our shift was too large in 13 of the 14 where our defect was charged (mostly O–H), and too small in 15 of the 22 where it was neutral. On 6 shifts between two forms of a guest, mostly in heavily doped or implanted samples, r²SCAN's mean miss was 2.55 eV (89%), with every sign right. Most of that miss is from two shifts in SiO₂ between forms of opposite charge, which it made about 2.5 times too large.", "known_error": "In our tests in r²SCAN, a cell about twice as large moved 35 shifts at 16 charged defects by a mean 0.02 eV (1.5% of their mean size) and at most 0.08, and 12 shifts at 6 neutral ones by a mean 0.04 eV (6%) and at most 0.15, at a deep defect in silicon. A cutoff of 600 eV with harder PAW files for the light elements moved 20 shifts by a mean 0.01 eV (0.7%). Like atoms' core levels in the perfect cells differ by up to 0.04 eV, and mostly by under 0.01, so a shift of under 0.1 eV means little. Searching 61 defects again, with three times the random moves, found a lower state at 7 of their 183 stable charges (4%).", "notes": ["In our test on one pair of gas molecules, the frozen core of this PAW file for Mg made the Mg 2p shift 13% larger than all-electron ΔSCF's in PySCF."], "lines": [{"line": "Mg 2p", "atom": "Mg1", "which": "the defect's own Mg", "neighbours_in_r²SCAN": "6 O at 1.92 to 2.39 Å", "Bader_charge_in_r²SCAN_e": 1.67, "against": "the line of Mg_Zn(0) in the same crystal", "shift_eV": {"r²SCAN": 1.04, "HSE06": 1.1, "PBEsol": 0.96}, "agreement_between_methods": "The three methods agree on the sign. They span 0.14 eV, or 14% of their mean size.", "parts_in_r²SCAN_eV": {"initial_state": 1.07, "screening": -0.03}, "alignment_and_images_included_in_r²SCAN_eV": 0.55, "reference_sites_in_r²SCAN": [{"neighbours": "5 O at 1.97 to 2.21 Å", "Bader_charge_e": 1.67}]}, {"line": "O 1s", "atom": "O2", "which": "part of the defect itself, on no site of O's own or sharing one", "neighbours_in_r²SCAN": "2 O at 1.46 to 1.51 Å, 1 In at 2.29 Å and 1 Mg at 2.39 Å", "Bader_charge_in_r²SCAN_e": -0.17, "against": "the mean line of O's sites in the perfect crystal", "note": "With the hole the lowest empty level lies only 0.03 eV in r²SCAN above the highest filled one, at this k-point, and the far atoms feel only part of the charge that they do of a hole in the perfect crystal (51% in r²SCAN). So some charge may have fallen towards that hole, or another final state may lie close by, and this shift is less sure.", "shift_eV": {"r²SCAN": 5.07, "HSE06": 5.74}, "no_value": {"PBEsol": "With the core hole, the far atoms feel about half of the usual charge or less, by a rough test of ours. So unless a filled defect level is only polarised, the valence band may have given the defect much of an electron, leaving a hole spread over the cell, whose energy this cell can't give."}, "agreement_between_methods": "The two methods agree on the sign. They span 0.67 eV, or 12% of their mean size.", "parts_in_r²SCAN_eV": {"initial_state": 5.48, "screening": -0.41}, "alignment_and_images_included_in_r²SCAN_eV": 0.56, "reference_sites_in_r²SCAN": [{"share": 0.25, "neighbours": "2 Ga at 1.88 to 2.15 Å and 2 Zn at 1.97 to 1.98 Å", "Bader_charge_e": -1.3, "shift_from_the_mean_eV": 0.07}, {"share": 0.25, "neighbours": "2 Ga at 1.89 to 1.90 Å and 2 Zn at 1.99 to 2.34 Å", "Bader_charge_e": -1.3, "shift_from_the_mean_eV": 0.27}, {"share": 0.25, "neighbours": "1 Zn at 1.98 Å and 3 In at 2.15 to 2.17 Å", "Bader_charge_e": -1.28, "shift_from_the_mean_eV": -0.24}, {"share": 0.25, "neighbours": "1 Ga at 1.94 Å and 3 In at 2.21 to 2.23 Å", "Bader_charge_e": -1.3, "shift_from_the_mean_eV": -0.1}]}, {"line": "In 3d", "atom": "In8", "which": "the In whose bonds the defect changes most, or one of several such, which is on or near a site of its own, 2.3 Å from the nearest part of the defect", "neighbours_in_r²SCAN": "6 O at 2.06 to 2.37 Å", "Bader_charge_in_r²SCAN_e": 1.94, "against": "the line of In on the same kind of site in the perfect crystal", "shift_eV": {"r²SCAN": 0.9, "HSE06": 0.93, "PBEsol": 0.84}, "shift_from_the_mean_line_of_all_its_sites_eV": {"r²SCAN": 0.88, "HSE06": 0.9, "PBEsol": 0.82}, "agreement_between_methods": "The three methods agree on the sign. They span 0.09 eV, or 10% of their mean size.", "parts_in_r²SCAN_eV": {"initial_state": 0.95, "screening": -0.05}, "alignment_and_images_included_in_r²SCAN_eV": 0.55, "reference_sites_in_r²SCAN": [{"is_this_atom's": true, "share": 0.5, "neighbours": "6 O at 2.17 to 2.23 Å", "Bader_charge_e": 1.94, "shift_from_the_mean_eV": -0.03}, {"share": 0.5, "neighbours": "6 O at 2.15 to 2.21 Å", "Bader_charge_e": 1.94, "shift_from_the_mean_eV": 0.03}]}], "structure_in_r²SCAN": {"shape": "One Mg lies 0.43 Å from a 5-fold site of Zn, with 6 O at 1.92 to 2.39 Å. One O lies between the sites, with 2 O at 1.46 to 1.51 Å, 1 In at 2.29 Å and 1 Mg at 2.39 Å. Those two atoms are 2.39 Å apart. Of the host's other atoms, these have drawn together: In–O from 3.38 to 2.37 Å. Of the host's other atoms, these have drawn apart: In–O from 2.17 to 2.99 Å.", "largest_force_eV_per_Å": 0.04, "triplet_above_the_closed_shell_at_this_structure_and_k_point_eV": 2.5, "nearest_and_most_shifted_atoms": {"columns": "atom, x, y and z (Å from the defect's middle), Bader charge (e), and initial-state shift (eV; Ga 2p, In 3d, Mg 2p, O 1s and Zn 2p) from its own site in the perfect crystal, or for one of the defect's own atoms from its reference", "rows": ["Mg1 -0.720 0.121 0.948 +1.67 +1.07", "O2 0.720 -0.121 -0.947 -0.17 +5.48", "O3 -0.712 0.114 -1.070 -0.69 +3.17", "O4 1.025 -0.721 0.401 -0.73 +3.51", "O5 -0.456 2.019 1.047 -1.37 +0.36", "O6 -2.274 -1.005 0.935 -1.37 +0.34", "O7 -0.392 0.035 2.899 -1.36 +0.98", "In8 1.280 -1.109 -2.934 +1.94 +0.95", "O9 3.049 0.062 -1.274 -1.27 +0.18", "O10 1.139 0.965 -3.316 -1.25 +0.80", "Ga11 2.928 0.100 0.615 +1.93 +0.94", "O12 1.184 -2.827 -1.506 -1.27 +0.51", "In13 -0.496 2.009 -2.435 +1.94 +0.74", "Ga14 -0.438 1.997 3.169 +1.92 +0.62", "Zn15 -2.201 -0.981 3.234 +1.32 +0.67", "O16 1.153 2.884 -1.248 -1.29 +0.50", "Zn17 1.154 -2.894 0.461 +1.33 +1.06", "O18 2.653 -0.049 2.654 -1.29 +1.10", "O19 1.210 -2.681 2.783 -1.29 +0.97"]}, "references": {"Mg_Zn(0)": "One Mg lies on a 5-fold site of Zn, with 5 O at 1.97 to 2.21 Å."}, "primitive_cell_Å": ["6.6346 0.0248 0.0275", "-1.6479 2.8543 0.0000", "1.6985 0.9806 8.6074"], "supercell_matrix": [[-2, -3, 1], [0, 3, -1], [-1, -3, -1]], "nearest_image_Å": 13.2}, "run_times": ["r²SCAN relaxation in VASP, with core levels and a triplet's single point, 2 runs (168 to 169 atoms): 1,669 to 2,142 s each on 16 vCPUs (AMD EPYC).", "r²SCAN relaxation of the perfect cell in VASP, with core levels (168 atoms): 1,183 s on 16 vCPUs (AMD EPYC).", "r²SCAN single point in VASP, and its Bader charges in critic2, 3 runs (168 to 169 atoms): 760 to 1,526 s each on 16 vCPUs (AMD EPYC, Intel Xeon).", "r²SCAN single points without a core hole and with each, in VASP, from a semilocal warm-up, 4 runs (168 to 169 atoms): 2,516 to 9,191 s each on 16 vCPUs (AMD EPYC).", "HSE06 single point without a core hole, in VASP, from a semilocal warm-up, 3 runs (168 to 169 atoms): 2,584 to 3,777 s each on 16 vCPUs (AMD EPYC, Intel Xeon).", "HSE06 single point with a core hole, in VASP, from a semilocal warm-up, 10 runs (168 to 169 atoms): 2,522 to 7,591 s each on 16 vCPUs (AMD EPYC, Intel Xeon).", "PBEsol single points without a core hole and with each, in VASP, from a semilocal warm-up, 4 runs (168 to 169 atoms): 452 to 3,202 s each on 16 vCPUs (AMD EPYC, Intel Xeon).", "PBEsol single point without a core hole, in VASP, from a semilocal warm-up (168 atoms): 293 s on 16 vCPUs (AMD EPYC)."]}